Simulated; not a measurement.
{"formula": "SrScPd", "space_group": "P4/nmm", "property": "electric field gradients and quadrupole couplings", "method": {"name": "r²SCAN", "program": "our DFT code", "known_error": "In our tests on 74 crystals, 83 quadrupole couplings of various elements lay typically 10% from the measured ones, and within 25% four times in five, though small ones can be far off."}, "notes": ["The gradients are for atoms at rest. Vzz is the tensor's principal value of largest size. A coupling is the size of eQVzz/h, for the isotope's tabulated quadrupole moment Q (Stone, IAEA, INDC(NDS)-0833, 2021).", "The gradient at Pd is what is left of large parts that cancel. In our repeats of gradients over 0.3 × 10²¹ V/m² that passed our other checks, our DFT code's and VASP's sizes differed by over a quarter at 3 of 36 sites of Pd and 12 of 55 of Pt."], "caution": "Some of these results are doubtful; see the notes after them.", "structure": {"origin_choice": 2, "cell": {"a": 4.544, "c": 8.14}, "sites": [["Sr", "2c", 0.25, 0.25, 0.3511], ["Sc", "2a", 0.75, 0.25, 0], ["Pd", "2c", 0.25, 0.25, 0.8115]], "relaxed_in": "r²SCAN", "starting_structure": "a calculated one from the Alexandria database"}, "values": {"sites": {"Sr": {"Vzz_1e21_V_per_m2": -0.38, "asymmetry": 0.0, "isotope": "87Sr", "quadrupole_coupling_size_MHz": 2.77, "highest_NQR_line_MHz": 0.462}, "Sc": {"Vzz_1e21_V_per_m2": 1.76, "asymmetry": 0.0, "Vzz_axis": "along c", "isotope": "45Sc", "quadrupole_coupling_size_MHz": 9.34, "highest_NQR_line_MHz": 2.0}, "Pd": {"Vzz_1e21_V_per_m2": -8.24, "asymmetry": 0.0, "isotope": "105Pd", "quadrupole_coupling_size_MHz": 131, "highest_NQR_line_MHz": 39.4}}}, "ground_state": {"method": "r²SCAN", "program": "our DFT code", "energy_above_hull_meV_per_atom": 68, "magnetic_order": "none"}, "notes_on_the_results": {"notes": ["At Sr and Pd, a coarser mesh of k-points may change the gradient by up to a quarter, or by 0.04 × 10²¹ V/m² where it is small."]}, "run_times": {"this_property": ["Our DFT code, r²SCAN single point with electric field gradients (6 atoms, 2,268 k-points): 9 s on 16 vCPUs (AMD EPYC).", "Our DFT code, r²SCAN single point with electric field gradients (6 atoms, 1,152 k-points): 25 s on 4 vCPUs (AMD EPYC).", "Together these used 4.1 vCPU-minutes."]}}